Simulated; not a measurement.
{"layers_of": "I", "formula": "I", "series": "Only the coverage changes.", "face": "HfN(100)", "about": "Part of a network of reactions for the thermal atomic layer deposition of HfN on itself. The slab was cut from the crystal at rev-vdW-DF2's lattice (a = 4.529 Å), and is 6.9 Å thick, with its lowest 50% of atoms held and Hf and N outermost. In rev-vdW-DF2 it had the lowest surface energy of 6 endings with the film's own formula, of 6 low-index faces that aren't polar, each in its smallest cell. In rev-vdW-DF2's tests of this slab with Cl, CO and an adatom, a finer k-mesh than the energies' moved an energy of adsorption by up to 0.02 eV (1.1%), a wider cell (where the site was the same) by 0.01 eV (0.6%), and more held layers by 0.07 eV (3.0%), where the percentages are of those energies' mean size. Its low work function can bring the program's warning of density in the vacuum, but 7.5 Å more vacuum moved the energies of NH₃, NH₂ and Br by at most 0.001 eV (0.1% of their binding). Vibrations are taken on a rigid slab, so by the reduced mass the stretch of a bond to one of its N, other than H's, can be a quarter or more too low.", "method": "Plane-wave PAW DFT in our DFT code. rev-vdW-DF2 made the structures and vibrations, from starts that learned potentials proposed, and r²SCAN+rVV10, optB88-vdW and RPBE are single points on those structures. optB88-vdW is close kin to rev-vdW-DF2, so their agreement shows little. RPBE has no dispersion, so it binds large fragments too weakly, to the slab and to each other. A star marks what is adsorbed. Energies are electronic, with no zero-point energy unless they say so. PET-MAD ran with D3 dispersion. The slab is Hf40N40, with its lowest 40 atoms held, in a cell of 1.03 nm² by 22.5 Å, with a dipole correction. Its k-mesh is 2×2 shifted for structures and 3×3 for energies, which are extrapolated from a Gaussian smearing of 0.2 eV. Each energy had a search for lower electronic states. rev-vdW-DF2's also tested for a magnet, and the other methods have spin only where it found one. Each layer is the lowest that was found with every copy whole and touching the slab, and with no atom of the slab over about 1.8 Å from its site. It has to repeat with the cell, so an order that doesn't fit is missed. Copies may not come within bonding distance, of about 1.25 single bonds, except by metal, Si or B atoms, or as bare P. Nothing here tests a layer against breaking up, or against a compound of the film.", "known_errors": ["Against 9 binding energies of H, O and small molecules on Ru, Rh and Ir, derived from measurements, the mean absolute error was 0.33 eV (29% of the mean size) in rev-vdW-DF2, 0.49 (43%) in r²SCAN+rVV10, 0.33 (29%) in optB88-vdW and 0.29 (25%) in RPBE. In rev-vdW-DF2, all of them were too strong. RPBE's error is mostly that of NH₃ and two alkanes, which it binds too weakly or not at all. In rev-vdW-DF2, 7 differences between them of over 0.2 eV (0.61 on average) were 25% off, and 100% had the right sign. So rev-vdW-DF2 missed our pass mark (0.2 eV and 25%, with differences under 50% off and 85% right in sign). Trends between faces are barely tested. No measured case had a halogen, a precursor or a large ligand, or was on Mo or a compound.", "Against the 7 densest layers seen in vacuum on Ru and Rh, the mean absolute error was 0.10 of a layer (17% of the mean size) in rev-vdW-DF2, 0.14 (23%) in r²SCAN+rVV10, 0.10 (17%) in optB88-vdW and 0.08 (14%) in RPBE. Ours end where one more molecule binds by under 30 kT, partly at assumed temperatures, and Cl's and Br's were 56% and 31% too dense in rev-vdW-DF2, though slow sticking may limit the measured ones. Against 2 measured falls of binding with coverage on Ru, the mean absolute error was 0.18 eV (41% of the mean size) in rev-vdW-DF2, 0.15 (34%) in r²SCAN+rVV10, 0.18 (40%) in optB88-vdW and 0.07 (16%) in RPBE. So rev-vdW-DF2 met our pass mark (20% in the layers, and 0.2 eV and 50% in the falls). No measured case was of a large ligand, or on Mo or a compound.", "For 42 random fragments and faces, a search twice as long from another seed differed by 0.010 eV a copy on average over 216 counts (4% of their mean change with coverage), and 0.24 at worst, where no atom of the slab had moved by over 0.8 Å. Where one had, it was 0.037 eV a copy on average over 69 counts (11% of their mean change with coverage), and 0.23 at worst.", "In 54 random cases with no spin in the narrower cells, VASP's r²SCAN+rVV10 gave the changes in a copy's mean energy with coverage within 0.011 eV of this program's on average (2.4% of their mean size), and 0.05 eV at worst."], "search": "At each count the learned potential PET-MAD began 64 to 80 relaxations, of ordered and random arrangements and of changes to the lowest. Another learned potential also ranked the lowest, with short anneals. DFT relaxed up to 4 of each count, and a lower one may exist.", "reaction": "½ I2(g) → I*", "how_to_read": "A further copy's energy is the mean for those added since the row before. Structures have z from the clean slab's highest atom. Only the last listed copy vibrates, with everything else still, and it needn't be a typical one.", "clean_face_in_rev-vdW-DF2": {"sides_Å": [[10.13, 0.0], [0.0, 10.13]], "repeats_of_its_smallest_cell": 10, "work_function_eV": 2.87, "highest_atoms_Å": "Hf 6.09 7.09 -2.32; Hf 7.10 4.05 -2.32; Hf 8.11 1.01 -2.32; Hf 3.05 6.08 -2.32; Hf 4.06 3.04 -2.32; Hf 5.07 0.00 -2.32; Hf 0.01 5.06 -2.32; Hf 1.02 2.03 -2.32; Hf 2.03 9.12 -2.32; Hf 9.12 8.10 -2.32; N 7.10 9.12 -2.30; N 8.11 6.08 -2.30; N 9.13 3.04 -2.30; N 4.06 8.10 -2.30; N 5.07 5.06 -2.30; N 6.09 2.03 -2.30; N 1.02 7.09 -2.30; N 2.03 4.05 -2.30; N 3.05 1.01 -2.30; N 0.01 0.00 -2.30; Hf 7.10 9.11 -0.14; Hf 8.11 6.08 -0.14; Hf 9.12 3.04 -0.14; Hf 4.06 8.10 -0.14; Hf 5.07 5.06 -0.14; Hf 6.09 2.02 -0.14; Hf 1.02 7.09 -0.14; Hf 2.03 4.05 -0.14; Hf 3.05 1.01 -0.14; Hf 0.01 0.00 -0.14; N 6.09 7.09 0.00; N 7.10 4.05 0.00; N 8.11 1.01 0.00; N 3.05 6.08 0.00; N 4.06 3.04 0.00; N 5.07 0.00 0.00; N 0.01 5.06 0.00; N 1.02 2.02 0.00; N 2.04 9.11 0.00; N 9.13 8.10 0.00"}, "layers": [{"copies": 1, "per_nm²": 1.0, "each_further_copy_eV": {"rev-vdW-DF2": -2.6, "r²SCAN+rVV10": -3.01, "optB88-vdW": -2.71, "RPBE": -2.36, "range": "0.65 eV, 24% of their mean size (0.41 eV without RPBE)", "signs": "agree"}, "in_rev-vdW-DF2": {"copies_by_their_bonds": {"I to 1 Hf": 1}, "bonds_to_the_slab_Å": {"I–Hf": "2.88"}, "mean_bader_charge_e": -0.68, "work_function_eV": 3.8, "largest_move_of_a_slab_atom_Å": 0.15, "the_last_copy's_wavenumbers_cm-1": "24 24 114", "structure_Å": "I 5.08 5.06 2.89"}}, {"copies": 2, "per_nm²": 1.9, "each_further_copy_eV": {"rev-vdW-DF2": -2.45, "r²SCAN+rVV10": -2.8, "optB88-vdW": -2.55, "RPBE": -2.01, "range": "0.79 eV, 32% of their mean size (0.35 eV without RPBE)", "signs": "agree"}, "mean_of_all_copies_eV": {"rev-vdW-DF2": -2.53, "r²SCAN+rVV10": -2.91, "optB88-vdW": -2.63, "RPBE": -2.18}, "in_rev-vdW-DF2": {"copies_by_their_bonds": {"I to 2 Hf": 2}, "bonds_to_the_slab_Å": {"I–Hf": "3.13"}, "to_the_nearest_other_copy_Å": "7.16", "mean_bader_charge_e": -0.64, "work_function_eV": 4.26, "largest_move_of_a_slab_atom_Å": 0.14, "the_last_copy's_wavenumbers_cm-1": "31 47 103", "structure_Å": "I 4.57 1.51 2.67; I 9.63 6.58 2.67"}}, {"copies": 3, "per_nm²": 2.9, "each_further_copy_eV": {"rev-vdW-DF2": -2.34, "r²SCAN+rVV10": -2.69, "optB88-vdW": -2.45, "RPBE": -1.85, "range": "0.84 eV, 36% of their mean size (0.35 eV without RPBE)", "signs": "agree"}, "mean_of_all_copies_eV": {"rev-vdW-DF2": -2.46, "r²SCAN+rVV10": -2.83, "optB88-vdW": -2.57, "RPBE": -2.07}, "in_rev-vdW-DF2": {"copies_by_their_bonds": {"I to 2 Hf": 3}, "bonds_to_the_slab_Å": {"I–Hf": "3.08 to 3.10"}, "to_the_nearest_other_copy_Å": "5.06", "mean_bader_charge_e": -0.6, "work_function_eV": 4.64, "largest_move_of_a_slab_atom_Å": 0.15, "the_last_copy's_wavenumbers_cm-1": "36 52 109", "structure_Å": "I 4.56 1.52 2.64; I 9.63 6.59 2.65; I 9.62 1.52 2.64"}}, {"copies": 4, "per_nm²": 3.9, "each_further_copy_eV": {"rev-vdW-DF2": -2.3, "r²SCAN+rVV10": -2.64, "optB88-vdW": -2.41, "RPBE": -1.79, "range": "0.85 eV, 37% of their mean size (0.34 eV without RPBE)", "signs": "agree"}, "mean_of_all_copies_eV": {"rev-vdW-DF2": -2.42, "r²SCAN+rVV10": -2.78, "optB88-vdW": -2.53, "RPBE": -2.0}, "in_rev-vdW-DF2": {"copies_by_their_bonds": {"I to 2 Hf": 4}, "bonds_to_the_slab_Å": {"I–Hf": "3.08"}, "to_the_nearest_other_copy_Å": "5.06", "mean_bader_charge_e": -0.58, "work_function_eV": 4.95, "largest_move_of_a_slab_atom_Å": 0.15, "the_last_copy's_wavenumbers_cm-1": "36 52 111", "structure_Å": "I 0.51 3.54 2.64; I 5.58 8.61 2.64; I 5.58 3.54 2.64; I 0.52 8.61 2.64"}}, {"copies": 5, "per_nm²": 4.9, "each_further_copy_eV": {"rev-vdW-DF2": -2.29, "r²SCAN+rVV10": -2.65, "optB88-vdW": -2.45, "RPBE": -1.92, "range": "0.73 eV, 31% of their mean size (0.36 eV without RPBE)", "signs": "agree"}, "mean_of_all_copies_eV": {"rev-vdW-DF2": -2.4, "r²SCAN+rVV10": -2.76, "optB88-vdW": -2.52, "RPBE": -1.99}, "in_rev-vdW-DF2": {"copies_by_their_bonds": {"I to 1 Hf": 5}, "bonds_to_the_slab_Å": {"I–Hf": "2.77"}, "to_the_nearest_other_copy_Å": "4.53", "mean_bader_charge_e": -0.52, "work_function_eV": 5.22, "largest_move_of_a_slab_atom_Å": 0.21, "the_last_copy's_wavenumbers_cm-1": "32 32 134", "structure_Å": "I 0.02 0.00 2.84; I 6.09 2.02 2.84; I 8.12 6.08 2.84; I 2.04 4.05 2.84; I 4.06 8.10 2.84"}}, {"copies": 6, "per_nm²": 5.8, "each_further_copy_eV": {"rev-vdW-DF2": -1.48, "r²SCAN+rVV10": -1.75, "optB88-vdW": -1.55, "RPBE": -0.59, "range": "1.16 eV, 86% of their mean size (0.27 eV without RPBE)", "signs": "agree"}, "mean_of_all_copies_eV": {"rev-vdW-DF2": -2.24, "r²SCAN+rVV10": -2.59, "optB88-vdW": -2.35, "RPBE": -1.75}, "in_rev-vdW-DF2": {"copies_by_their_bonds": {"I to 1 Hf": 4, "I to 2 Hf": 2}, "bonds_to_the_slab_Å": {"I–Hf": "2.77 to 3.06"}, "to_the_nearest_other_copy_Å": "3.79 to 3.94", "mean_bader_charge_e": -0.51, "work_function_eV": 5.09, "largest_move_of_a_slab_atom_Å": 0.38, "the_last_copy_is_bonded": "I to 2 Hf", "the_last_copy's_wavenumbers_cm-1": "66 69 121", "structure_Å": "I 0.52 10.45 2.78; I 5.58 1.70 2.78; I 8.68 4.27 2.64; I 2.52 4.18 2.77; I 3.58 7.98 2.77; I 7.55 7.89 2.64"}}, {"copies": 7, "per_nm²": 6.8, "each_further_copy_eV": {"rev-vdW-DF2": -1.1, "r²SCAN+rVV10": -1.32, "optB88-vdW": -1.14, "RPBE": -0.22, "range": "1.10 eV, 116% of their mean size (0.22 eV without RPBE)", "signs": "agree"}, "mean_of_all_copies_eV": {"rev-vdW-DF2": -2.08, "r²SCAN+rVV10": -2.41, "optB88-vdW": -2.18, "RPBE": -1.53}, "in_rev-vdW-DF2": {"copies_by_their_bonds": {"I to 1 Hf": 4, "I to 2 Hf": 3}, "bonds_to_the_slab_Å": {"I–Hf": "2.74 to 3.16"}, "to_the_nearest_other_copy_Å": "3.52 to 3.86", "mean_bader_charge_e": -0.48, "work_function_eV": 5.0, "largest_move_of_a_slab_atom_Å": 0.4, "the_last_copy_is_bonded": "I to 1 Hf", "the_last_copy's_wavenumbers_cm-1": "50 85 132", "structure_Å": "I 3.28 4.39 2.64; I 6.00 1.55 2.78; I 1.73 0.61 2.60; I 6.88 5.73 2.64; I 0.42 7.13 2.77; I 9.52 3.23 2.76; I 4.34 8.19 2.74"}}, {"copies": 8, "per_nm²": 7.8, "each_further_copy_eV": {"rev-vdW-DF2": -1.56, "r²SCAN+rVV10": -1.81, "optB88-vdW": -1.64, "RPBE": -0.75, "range": "1.06 eV, 74% of their mean size (0.25 eV without RPBE)", "signs": "agree"}, "mean_of_all_copies_eV": {"rev-vdW-DF2": -2.01, "r²SCAN+rVV10": -2.34, "optB88-vdW": -2.11, "RPBE": -1.44}, "in_rev-vdW-DF2": {"copies_by_their_bonds": {"I to 1 Hf": 4, "I to 2 Hf": 4}, "bonds_to_the_slab_Å": {"I–Hf": "2.75 to 3.06"}, "to_the_nearest_other_copy_Å": "3.54", "mean_bader_charge_e": -0.47, "work_function_eV": 4.92, "largest_move_of_a_slab_atom_Å": 0.42, "the_last_copy_is_bonded": "I to 1 Hf", "the_last_copy's_wavenumbers_cm-1": "54 87 129", "structure_Å": "I 2.40 4.17 2.75; I 4.88 1.65 2.64; I 1.21 0.38 2.64; I 6.28 5.44 2.64; I 9.95 6.71 2.64; I 8.77 2.92 2.75; I 3.70 7.99 2.75; I 7.46 9.24 2.75"}}], "denser_layers": "With 9 copies DFT's relaxations left no such layer: two copies came within bonding distance (2 starts). So the last row is where the search ended, and a real layer may saturate before or after it.", "unevenness": "In rev-vdW-DF2 these counts lie above patches of a thinner and a denser layer: 7 (0.23 eV a cell). Either the copies gather into islands, or the cell or the search missed a lower arrangement.", "whether_the_methods_agree_on_further_copies": {"margin_eV": 0.05, "on_each_member's_sign": {"agree": 8, "disagree": 0}, "on_each_pair's_order": {"agree": 25, "disagree": 0, "too_close_to_tell": 3}}, "run_times": ["a search for a fragment's layers with the learned potential PET-MAD (90 atoms): 1,281 s on 16 vCPUs (AMD EPYC).", "anneals by molecular dynamics, and relaxations with a learned potential, and not DFT, 9 runs (81 to 89 atoms): 25 to 80 s each on one shared H100.", "relaxations with a learned potential, and not DFT, 9 runs (81 to 89 atoms): 1 to 2 s each on one shared H100.", "rev-vdW-DF2 relaxation of a slab in our DFT code, 33 runs (80 to 89 atoms): 41 to 656 s each on 16 vCPUs (AMD EPYC, Intel Xeon).", "rev-vdW-DF2 single point on a slab in our DFT code, with a search for lower electronic states, 10 runs (80 to 88 atoms): 29 to 633 s each on 16 vCPUs (AMD EPYC, Intel Xeon).", "r²SCAN+rVV10 single point on a slab in our DFT code, with a search for lower electronic states, 9 runs (80 to 88 atoms): 158 to 419 s each on 16 vCPUs (AMD EPYC, Intel Xeon).", "optB88-vdW single point on a slab in our DFT code, with a search for lower electronic states, 9 runs (80 to 88 atoms): 67 to 189 s each on 16 vCPUs (AMD EPYC, Intel Xeon).", "RPBE single point on a slab in our DFT code, with a search for lower electronic states, 9 runs (80 to 88 atoms): 51 to 116 s each on 16 vCPUs (AMD EPYC, Intel Xeon).", "rev-vdW-DF2 force constants of an adsorbate by finite differences in our DFT code, 8 runs (81 to 88 atoms): 79 to 336 s each on 16 vCPUs (AMD EPYC, Intel Xeon)."]}